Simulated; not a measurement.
{"formula": "Sc4Pd2CuIn", "space_group": "R-3m", "property": "electric field gradients and quadrupole couplings", "method": {"name": "r²SCAN", "program": "our DFT code", "known_error": "In our tests on 74 crystals, 83 quadrupole couplings of various elements lay typically 10% from the measured ones, and within 25% four times in five, though small ones can be far off."}, "notes": ["The gradients are for atoms at rest. Vzz is the tensor's principal value of largest size. A coupling is the size of eQVzz/h, for the isotope's tabulated quadrupole moment Q (Stone, IAEA, INDC(NDS)-0833, 2021). A site's number counts its element's sites in the structure's order.", "Spin–orbit coupling is left out, which can move the gradients at and beside In. In our tests it moved some heavy elements' by next to nothing, and Bi's in Bi₂Se₃ by over half.", "The gradient at Pd is what is left of large parts that cancel. In our repeats of gradients over 0.3 × 10²¹ V/m² that passed our other checks, our DFT code's and VASP's sizes differed by over a quarter at 3 of 36 sites of Pd and 12 of 55 of Pt."], "caution": "Some of these results are doubtful; see the notes after them.", "values": {"sites": {"Sc1": {"Vzz_1e21_V_per_m2": 0.52, "asymmetry": 0.0, "isotope": "45Sc", "quadrupole_coupling_size_MHz": 2.75, "highest_NQR_line_MHz": 0.589}, "Sc2": {"Vzz_1e21_V_per_m2": -0.75, "asymmetry": 0.0, "isotope": "45Sc", "quadrupole_coupling_size_MHz": 3.97, "highest_NQR_line_MHz": 0.851}, "Pd": {"Vzz_1e21_V_per_m2": -0.46, "asymmetry": 0.0, "isotope": "105Pd", "quadrupole_coupling_size_MHz": 7.28, "highest_NQR_line_MHz": 2.18}, "Cu": {"Vzz_1e21_V_per_m2": 1.23, "asymmetry": 0.0, "Vzz_axis": "along c (towards a neighbouring Sc)", "isotope": "63Cu", "quadrupole_coupling_size_MHz": 6.56, "highest_NQR_line_MHz": 3.28}, "In": {"Vzz_1e21_V_per_m2": -2.19, "asymmetry": 0.0, "isotope": "115In", "quadrupole_coupling_size_MHz": 40.8, "highest_NQR_line_MHz": 6.8}}}, "structure": {"cell": {"a": 4.734, "c": 23.184}, "sites": [["Sc", "6c", 0, 0, 0.1174], ["Sc", "6c", 0, 0, 0.3689], ["Pd", "6c", 0, 0, 0.2452], ["Cu", "3a", 0, 0, 0], ["In", "3b", 0, 0, 0.5]], "relaxed_in": "r²SCAN", "starting_structure": "a calculated one from the Alexandria database"}, "ground_state": {"method": "r²SCAN", "program": "our DFT code", "energy_above_hull_meV_per_atom": 38, "magnetic_order": "none"}, "notes_on_the_results": {"notes": ["By Löwdin's projections, Cu's d orbitals hold 9.70 electrons, and dxy + dx²−y² − (dxz + dyz)/2 − dz² is 0.00, with z along the axis of Vzz. These counts move charge from anions to cations, so they compare only between sites with like neighbours, and to about 0.03 electron. A positive imbalance makes Vzz more positive, but uneven p orbitals, which aren't counted, often outweigh it.", "At Sc1, Sc2, Pd and In, a coarser mesh of k-points may change the gradient by up to a quarter, or by 0.04 × 10²¹ V/m² where it is small."]}, "run_times": {"this_property": ["Our DFT code, r²SCAN single point with electric field gradients, 2 runs (8 atoms): 9 s (1,372 k-points) and 19 s (2,916 k-points) on 16 vCPUs (AMD EPYC).", "Our DFT code, r²SCAN single point (8 atoms, 784 k-points): 22 s on 4 vCPUs (AMD EPYC).", "Together these used 8.9 vCPU-minutes."]}}